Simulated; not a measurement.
{"series": "The ions of MoH₆₋ₙFₙ, in the gas", "what_changes": "the number of H ligands that F replaces, n", "about": "These values are gathered from the members' own records, and the series may have further members that aren't given here. A pair of members is compared in the methods that have both. The methods disagree on it if two put it in opposite orders, each by more than any stated margin, and it's otherwise too close to tell if one is within that margin. Signs are counted likewise. A percentage is null where the mean size is within the margin. Agreement between methods doesn't show that they're right.", "quantities": [{"quantity": "the vertical ionisation energy, in eV", "methods_and_checks": ["Single points in PySCF, in a triple-zeta basis with diffuse functions (quadruple zeta for CCSD(T)), on ωB97X-D3(BJ) structures, with a shared spin–orbit shift and, unless the value is vertical, zero-point energy. A member may never have been made. The check that follows covers only the members that are marked as within it. On 24 measured vertical ionisation energies of transition metals' compounds (d⁰ and d¹⁰ halides and oxides, metallocenes and two carbonyls), ωB97M-V is off by a mean of 0.22 eV (2.3%), which passes the limit of 5% that was set beforehand, as do its trends."], "members": [{"member": "MoH6", "ωB97M-V": 10.63, "PBE0-D3(BJ)": 10.55, "r²SCAN-D4": 10.54, "B2GP-PLYP-D3(BJ)": 10.74, "CCSD(T)": 10.7}, {"member": "MoH2F4", "ωB97M-V": 12.05, "PBE0-D3(BJ)": 11.83, "r²SCAN-D4": 11.48, "B2GP-PLYP-D3(BJ)": 11.84, "CCSD(T)": 12.0}, {"member": "MoHF5", "ωB97M-V": 12.99, "PBE0-D3(BJ)": 12.71, "r²SCAN-D4": 12.33, "B2GP-PLYP-D3(BJ)": 12.67, "CCSD(T)": 12.91}, {"member": "MoF6", "note": "In the reference determinant of B2GP-PLYP-D3(BJ), MoF6⁺ at the neutral's structure is a mixture of spins (⟨S²⟩ is 0.90, against 0.75 for a pure doublet), which makes B2GP-PLYP-D3(BJ) less sure.", "ωB97M-V": 15.48, "PBE0-D3(BJ)": 14.97, "r²SCAN-D4": 14.32, "B2GP-PLYP-D3(BJ)": 15.65, "CCSD(T)": 15.49}], "agreement": {"margin": 0.05, "all methods": {"on_each_member's_sign": {"agree": 4, "disagree": 0}, "on_each_pair's_order": {"agree": 6, "disagree": 0}}, "PBE0-D3(BJ) against ωB97M-V": {"on_each_member's_sign": {"agree": 4, "disagree": 0}, "on_each_pair's_order": {"agree": 6, "disagree": 0}, "mean_difference": -0.272, "mean_absolute_difference_as_percent_of_the_mean_size": 2.1, "mean_absolute_difference_in_changes_between_members_as_percent_of_their_mean_size": 8.7}, "r²SCAN-D4 against ωB97M-V": {"on_each_member's_sign": {"agree": 4, "disagree": 0}, "on_each_pair's_order": {"agree": 6, "disagree": 0}, "mean_difference": -0.62, "mean_absolute_difference_as_percent_of_the_mean_size": 4.8, "mean_absolute_difference_in_changes_between_members_as_percent_of_their_mean_size": 21.3}, "B2GP-PLYP-D3(BJ) against ωB97M-V": {"on_each_member's_sign": {"agree": 4, "disagree": 0}, "on_each_pair's_order": {"agree": 6, "disagree": 0}, "mean_difference": -0.0625, "mean_absolute_difference_as_percent_of_the_mean_size": 1.6, "mean_absolute_difference_in_changes_between_members_as_percent_of_their_mean_size": 11.6}, "CCSD(T) against ωB97M-V": {"on_each_member's_sign": {"agree": 4, "disagree": 0}, "on_each_pair's_order": {"agree": 6, "disagree": 0}, "mean_difference": -0.0125, "mean_absolute_difference_as_percent_of_the_mean_size": 0.4, "mean_absolute_difference_in_changes_between_members_as_percent_of_their_mean_size": 3.3}}}, {"quantity": "the adiabatic ionisation energy, in eV", "methods_and_checks": ["Single points in PySCF, in a triple-zeta basis with diffuse functions (quadruple zeta for CCSD(T)), on ωB97X-D3(BJ) structures, with a shared spin–orbit shift and, unless the value is vertical, zero-point energy. A member may never have been made. Each ion has the lowest form that any start reached. Other isomers weren't searched for, and may lie lower. The check that follows covers only the members that are marked as within it. On 23 measured adiabatic ionisation energies of transition metals' compounds (small oxides, carbonyls, Cp compounds and three monofluorides), ωB97M-V is off by a mean of 0.22 eV (2.9%), which passes the limit of 5% that was set beforehand, as do its trends."], "members": [{"member": "MoH6", "note": "MoH6⁺ has 3 new H–H contacts at a bonding distance (0.88, 0.89 Å). So this value isn't comparable with an intact ion's.", "ωB97M-V": 7.38, "PBE0-D3(BJ)": 7.53, "r²SCAN-D4": 7.84, "B2GP-PLYP-D3(BJ)": 7.55, "CCSD(T)": 7.67}, {"member": "MoH2F4", "note": "MoH2F4⁺ has 1 stretched or broken Mo–H bond (3.00 Å) and 1 new F–H contact at a bonding distance (0.94 Å). So this value isn't comparable with an intact ion's. The methods disagree on the form of MoH2F4⁺: another is lower in r²SCAN-D4 and B2GP-PLYP-D3(BJ), by up to 0.26 eV.", "ωB97M-V": 8.16, "PBE0-D3(BJ)": 8.24, "r²SCAN-D4": 8.5, "B2GP-PLYP-D3(BJ)": 8.23, "CCSD(T)": 8.24}, {"member": "MoHF5", "note": "MoHF5⁺ has 1 stretched or broken Mo–H bond (2.97 Å) and 1 new F–H contact at a bonding distance (0.94 Å). So this value isn't comparable with an intact ion's.", "ωB97M-V": 7.88, "PBE0-D3(BJ)": 7.97, "r²SCAN-D4": 8.29, "B2GP-PLYP-D3(BJ)": 7.96, "CCSD(T)": 7.97}, {"member": "MoF6", "ωB97M-V": 13.52, "PBE0-D3(BJ)": 13.46, "r²SCAN-D4": 13.54, "B2GP-PLYP-D3(BJ)": 13.52, "CCSD(T)": 13.58}], "agreement": {"margin": 0.05, "all methods": {"on_each_member's_sign": {"agree": 4, "disagree": 0}, "on_each_pair's_order": {"agree": 6, "disagree": 0}}, "PBE0-D3(BJ) against ωB97M-V": {"on_each_member's_sign": {"agree": 4, "disagree": 0}, "on_each_pair's_order": {"agree": 6, "disagree": 0}, "mean_difference": 0.065, "mean_absolute_difference_as_percent_of_the_mean_size": 1.0, "mean_absolute_difference_in_changes_between_members_as_percent_of_their_mean_size": 3.4}, "r²SCAN-D4 against ωB97M-V": {"on_each_member's_sign": {"agree": 4, "disagree": 0}, "on_each_pair's_order": {"agree": 6, "disagree": 0}, "mean_difference": 0.307, "mean_absolute_difference_as_percent_of_the_mean_size": 3.3, "mean_absolute_difference_in_changes_between_members_as_percent_of_their_mean_size": 7.4}, "B2GP-PLYP-D3(BJ) against ωB97M-V": {"on_each_member's_sign": {"agree": 4, "disagree": 0}, "on_each_pair's_order": {"agree": 6, "disagree": 0}, "mean_difference": 0.08, "mean_absolute_difference_as_percent_of_the_mean_size": 0.9, "mean_absolute_difference_in_changes_between_members_as_percent_of_their_mean_size": 2.8}, "CCSD(T) against ωB97M-V": {"on_each_member's_sign": {"agree": 4, "disagree": 0}, "on_each_pair's_order": {"agree": 6, "disagree": 0}, "mean_difference": 0.13, "mean_absolute_difference_as_percent_of_the_mean_size": 1.4, "mean_absolute_difference_in_changes_between_members_as_percent_of_their_mean_size": 3.7}}}, {"quantity": "the adiabatic electron affinity, in eV", "methods_and_checks": ["Single points in PySCF, in a triple-zeta basis with diffuse functions (quadruple zeta for CCSD(T)), on ωB97X-D3(BJ) structures, with a shared spin–orbit shift and, unless the value is vertical, zero-point energy. A member may never have been made. Each ion has the lowest form that any start reached. Other isomers weren't searched for, and may lie lower. The check that follows covers only the members that are marked as within it. On 36 measured adiabatic electron affinities of transition metals' compounds (mostly oxides and carbonyls, with only two halides), ωB97M-V is off by a mean of 0.20 eV (9.8%), which passes the limit of 12% that was set beforehand, as do its trends."], "members": [{"member": "MoH6", "ωB97M-V": 1.54, "PBE0-D3(BJ)": 1.45, "r²SCAN-D4": 1.46, "B2GP-PLYP-D3(BJ)": 1.41, "CCSD(T)": 1.48}, {"member": "MoH2F4", "ωB97M-V": 3.43, "PBE0-D3(BJ)": 3.28, "r²SCAN-D4": 3.03, "B2GP-PLYP-D3(BJ)": 3.33, "CCSD(T)": 3.42}, {"member": "MoHF5", "ωB97M-V": 3.83, "PBE0-D3(BJ)": 3.62, "r²SCAN-D4": 3.33, "B2GP-PLYP-D3(BJ)": 3.69, "CCSD(T)": 3.78}, {"member": "MoF6", "ωB97M-V": 4.24, "PBE0-D3(BJ)": 4.0, "r²SCAN-D4": 3.59, "B2GP-PLYP-D3(BJ)": 3.99, "CCSD(T)": 4.15}], "agreement": {"margin": 0.05, "all methods": {"on_each_member's_sign": {"agree": 4, "disagree": 0}, "on_each_pair's_order": {"agree": 6, "disagree": 0}}, "PBE0-D3(BJ) against ωB97M-V": {"on_each_member's_sign": {"agree": 4, "disagree": 0}, "on_each_pair's_order": {"agree": 6, "disagree": 0}, "mean_difference": -0.173, "mean_absolute_difference_as_percent_of_the_mean_size": 5.3, "mean_absolute_difference_in_changes_between_members_as_percent_of_their_mean_size": 6.0}, "r²SCAN-D4 against ωB97M-V": {"on_each_member's_sign": {"agree": 4, "disagree": 0}, "on_each_pair's_order": {"agree": 6, "disagree": 0}, "mean_difference": -0.408, "mean_absolute_difference_as_percent_of_the_mean_size": 12.5, "mean_absolute_difference_in_changes_between_members_as_percent_of_their_mean_size": 21.3}, "B2GP-PLYP-D3(BJ) against ωB97M-V": {"on_each_member's_sign": {"agree": 4, "disagree": 0}, "on_each_pair's_order": {"agree": 6, "disagree": 0}, "mean_difference": -0.155, "mean_absolute_difference_as_percent_of_the_mean_size": 4.8, "mean_absolute_difference_in_changes_between_members_as_percent_of_their_mean_size": 5.4}, "CCSD(T) against ωB97M-V": {"on_each_member's_sign": {"agree": 4, "disagree": 0}, "on_each_pair's_order": {"agree": 6, "disagree": 0}, "mean_difference": -0.0525, "mean_absolute_difference_as_percent_of_the_mean_size": 1.6, "mean_absolute_difference_in_changes_between_members_as_percent_of_their_mean_size": 2.9}}}, {"quantity": "the peak of the total cross section for ionisation by electrons, in Å²", "methods_and_checks": ["The binary-encounter-Bethe (BEB) model, on PySCF's Hartree–Fock orbitals with its threshold moved to DFT's ionisation energy, or on G₀W₀'s levels from ωB97X-D3(BJ). Both have core potentials beyond Ne. On 1 measured peak cross section of a transition metal's compound, BEB on Hartree–Fock's levels is off by 0.30 Å² (2.0%), but that is too few to judge."], "members": [{"member": "MoH6", "BEB on Hartree–Fock's levels": 8.31, "BEB on G₀W₀'s levels": 8.89}, {"member": "MoH2F4", "BEB on Hartree–Fock's levels": 8.04, "BEB on G₀W₀'s levels": 9.87}, {"member": "MoHF5", "BEB on Hartree–Fock's levels": 8.29, "BEB on G₀W₀'s levels": 10.4}, {"member": "MoF6", "BEB on Hartree–Fock's levels": 8.71, "BEB on G₀W₀'s levels": 10.8}], "agreement": {"BEB on G₀W₀'s levels against BEB on Hartree–Fock's levels": {"on_each_member's_sign": {"agree": 4, "disagree": 0}, "on_each_pair's_order": {"agree": 4, "disagree": 2}, "mean_difference": 1.65, "mean_absolute_difference_as_percent_of_the_mean_size": 19.8, "mean_absolute_difference_in_changes_between_members_as_percent_of_their_mean_size": 238.9}}}, {"quantity": "the mean static electronic polarisability, in Å³", "methods_and_checks": ["ωB97M-V without its VV10 term, in PySCF, with all electrons in x2c-TZVPPall and diffuse functions. The polarisability is the electronic part alone, from the dipole in small static fields. The check that follows covers only the members that are marked as within it. On 16 measured polarisabilities (of hydrides, halides, three metallocenes and OsO4), ωB97M-V is off by a mean of 0.31 Å³ (3.6%), which passes the limit of 6% that was set beforehand, as do its trends."], "members": [{"member": "MoH6", "ωB97M-V": 7.31}, {"member": "MoH2F4", "ωB97M-V": 6.88}, {"member": "MoHF5", "ωB97M-V": 7.04}, {"member": "MoF6", "ωB97M-V": 7.18}]}]}